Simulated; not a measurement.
{"formula": "HfAgGa2", "space_group": "P4/mmm", "property": "optical response and colour of a metal", "method": {"name": "r²SCAN", "program": "dft", "known_error": "In our tests on 21 metals, its reflectance near 633 nm missed the measured one by 4 percentage points in the median, but by 19 to 28 in copper, TiN and AuAl₂, and in an earlier test by 38 in VN."}, "notes": ["The spectrum is that of independent particles, without local fields or spin–orbit coupling. The free electrons' damping isn't calculated, but taken as 0.1 eV. The transitions between bands are smeared by 0.1 eV, and their lifetimes, which would smooth peaks and dips, are left out.", "A reflectance is a flat surface's at normal incidence, and the colour is that of its mirror reflection in daylight. They and ε are means over polarisations. The film is free-standing and has that mean ε, and the sunlight is AM1.5G. The sphere is far smaller than the wavelength, and a value for a range is a mean over photon energy. The dip is the lowest clear local minimum from 390 to 750 nm, and its place is only rough.", "r²SCAN puts the filled d bands of Ag too high, so any transitions from them begin too low, in a true metal by some tenths of an eV.", "The lowest plasmon is taken as the first energy at which ε₁ rises through zero with an ε₂ under 2, or under 5 if that zero is sharp. The strongest peak of energy loss can lie far higher. Over 8 eV ε₁ often grazes zero, so the plasmon can be many eV wide, and another zero could have counted. Its energy hasn't been tested against measurement."], "values": {"unscreened_plasma_energy_of_free_electrons_eV": 5.42, "least_unscreened_plasma_energy_over_polarisations_eV": 5.0, "polarisation_of_plasmon_and_onset": "along c", "lowest_plasmon_eV": 14.16, "interband_onset_eV": null, "reflectance_percent": {"450 nm": 55, "550 nm": 56, "633 nm": 55, "650 nm": 55}, "permittivity_at_633_nm": {"ε1": 3.3, "ε2": 26}, "dip_in_reflectance": {"wavelength_nm": 740, "reflectance_percent": 50}, "interband_ε2": {"0.5 eV": 23, "0.75 eV": 22, "1 eV": 20, "1.25 eV": 21, "1.5 eV": 21, "2 eV": 25, "3 eV": 15, "5 eV": 9.2}, "colour_CIELAB": {"L*": 79, "a*": -1, "b*": 0, "C*": 1}, "sunlight_absorbed_by_an_opaque_piece_percent": 42, "daylight_through_a_10_nm_film_percent": 18, "width_of_hyperbolic_range_eV": 0.0, "absorption_of_a_small_sphere_in_water_um2_per_um3": {"400 to 700 nm": 13, "700 to 1350 nm": 5.9}, "mean_interband_ε2_from_800_to_2500_nm": 21}, "structure": {"cell": {"a": 4.176, "c": 3.935}, "sites": [["Hf", "1a", 0, 0, 0], ["Ag", "1c", 0.5, 0.5, 0], ["Ga", "2e", 0, 0.5, 0.5]], "relaxed_in": "r²SCAN", "starting_structure": "a calculated one from the Materials Project"}, "ground_state": {"method": "r²SCAN", "program": "dft", "energy_above_hull_meV_per_atom": 68, "magnetic_order": "none"}, "notes_on_the_results": {"notes": ["The free electrons' plasma energy is 5.42 eV (5.0 across c and 6.2 along c). The plasmon is given for light polarised along c, where the crystal conducts best. That polarisation's ε₁ first rises through zero at 1.65 eV, but with an ε₂ of 14 that is too damped to count as a plasmon. The lowest zero that is sharp, or has little loss, is the plasmon at 14.16 eV.", "Up to 8 eV, the mean ε₂ of the transitions between bands has local peaks of 26 at 1.9 eV and 10 at 5.8 eV. For light polarised along c, the ε₂ of the transitions between bands is already over 1 at 0.3 eV, the lowest energy that is looked at, so no onset is given. A clear window, in which it stays under 1 just above the plasmon, is looked for only where the plasmon lies under 5 eV.", "At 633 nm, by axis, ε is 3.6 + 31i across c and 2.8 + 16i along c. Depending on the polarisation, it reflects 59% across c and 47% along c, a contrast of 12 points.", "The absorption of a small sphere of it in water has no strong, clear peak between 0.5 and 5 eV, but rises to 58 μm² per μm³ by 5 eV. The sphere's plasmon needs ε₁ near −3.5 and a small ε₂.", "From 3.27 eV to 4.84 eV, ε₁ is negative for one polarisation and positive for another, and that is the widest of several such stretches. But to count as hyperbolic it has to be larger in size than ε₂ in both, and no such range is 0.05 eV wide. Within that stretch it comes nearest at 3.84 eV, where ε is −3.5 + 12i across c and 1.6 + 11i along c."]}, "run_times": {"this_property": ["r²SCAN single point with independent-particle optics (4 atoms, 864 k-points, 64 bands, k·p interpolation between the k-points): 43 s on 4 vCPUs (AMD EPYC)."]}}